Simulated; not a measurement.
{"formula": "BiNiIO6", "space_group": "P-31c", "property": "refractive index and optical absorption", "method": {"name": "r²SCAN by independent particles, moved to HSE06's gap, without excitons, local fields, phonons or spin–orbit coupling", "program": "dft", "known_error": "We have no test on magnets, and in our tests on 54 other crystals with direct gaps over 1.2 eV, it missed the refractive index measured below the gap by 3% on average."}, "notes": ["In a magnet one shift for all transitions is crude, and those within an ion's own shell, which colour many such crystals, are missing. If p, d or f levels of Bi and I form a band edge, spin–orbit coupling mixes them, which can brighten a weak or forbidden transition, though not one that parity forbids, and can shrink the spread between polarisations.", "Spin–orbit coupling, which is left out, narrows the band gap by an estimated 0.16 eV, and may move the onsets by as much.", "The onsets share the error of HSE06's gap. In our tests on 44 magnetic insulators of 3d metals, HSE06 missed the measured gap, mostly an edge of absorption, by 0.7 eV on average, and was usually too wide.", "The remaining notes are on the crystal's structure and ground state.", "With spin–orbit coupling a gap in r²SCAN is usually too narrow, so it needn't be nearer the real one than the gap without.", "r²SCAN can choose the wrong magnetic order, or give one to a crystal that really has none."], "caution": "Some of these results are doubtful; see the notes after them.", "structure": {"cell": {"a": 5.196, "c": 9.91}, "sites": [["Bi", "2b", 0, 0, 0], ["Ni", "2c", "1/3", "2/3", 0.25], ["I", "2d", "2/3", "1/3", 0.25], ["O", "12i", 0.0216, 0.3784, 0.6422]], "relaxed_in": "r²SCAN", "starting_structure": "a calculated one from the Alexandria database"}, "values": {"refractive_index_at_long_wavelengths": 2.17, "electronic_permittivity": 4.72, "refractive_index_at_589_nm": 2.26, "refractive_index_at_589_nm_by_polarisation": {"across c": 2.28, "along c": 2.23}, "birefringence_at_long_wavelengths": 0.037, "birefringence_at_589_nm": 0.047, "abbe_number": 16, "onset_of_direct_absorption_at_1_per_μm_eV": 3.24, "onset_above_band_gap_eV": 0.25, "onset_of_direct_absorption_at_10_per_μm_eV": 3.51, "direct_absorption_at_589_nm_per_μm": 0, "efficiency_of_an_ideal_solar_cell_0.5_μm_thick_by_direct_absorption_percent": 2.4}, "ground_state": {"method": "r²SCAN", "program": "dft", "energy_above_hull_meV_per_atom": 0, "magnetic_order": "antiferromagnetic"}, "notes_on_the_results": {"notes": ["Every transition is moved up by 1.24 eV, which makes the least direct gap 3.20 eV, as in HSE06. The band gap in HSE06 is 2.99 eV, and without phonons nothing is absorbed between the two.", "The transition across r²SCAN's least direct gap is weak: its Kane energy 2|p|²/m is 0.18 eV, as a mean over polarisations (0.27 across c and 0.00 along c). The first transition at that point whose mean Kane energy is 1 eV or more lies 1.01 eV higher.", "Some polarisation reaches 1 per μm at 3.20 eV, and at 3.34 eV all of them do, a spread of 0.14 eV. By axis, it is first reached at 3.22 eV across c and 3.33 eV along c.", "Up to 10 eV, the mean ε₂, smoothed by 0.1 eV, has peaks of 2.3 at 3.8 eV, 2.7 at 4.8 eV, 5.6 at 6.6 eV and 4.5 at 8.8 eV.", "Sunlight (AM1.5G) offers 1.9 mA/cm² above the band gap of 2.99 eV, of which a film 500 nm thick on a mirror, with no reflection at its front, absorbs 1.0 by direct transitions. With only the radiative loss of a perfect absorber with that gap, a film's efficiency would be 2.4%.", "The order of its spins splits polarisations that the given structure makes alike, so the spread of the onsets is unsure, and the birefringence may owe something to that order.", "The remaining notes are on the crystal's structure and ground state.", "The ground state's band edges weren't searched for again with spin–orbit coupling, so its gap with that may be too wide.", "Without a U, the gap in r²SCAN of a compound with moments on an open d shell can be several times too narrow."]}, "run_times": {"this_property": ["HSE06 single point with band energies (36 atoms, 16 k-points, bands at 8 k-points, spin-polarised): 2.2 min on 32 vCPUs (Intel Xeon).", "r²SCAN single point with independent-particle optics (36 atoms, 96 k-points, 294 bands, k·p interpolation between the k-points, spin-polarised): 1.7 min on 16 vCPUs (AMD EPYC).", "r²SCAN single point with independent-particle optics (36 atoms, 96 k-points, 1 k-point for the optics, 70 empty bands, spin-polarised): 3.0 min on 16 vCPUs (Intel Xeon).", "Together these used 2.4 vCPU-hours."]}}